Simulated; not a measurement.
{"formula": "BaCa3Mg", "space_group": "Pm-3m", "property": "relaxed structure and formation energy", "method": {"name": "r²SCAN", "program": "dft", "known_error": "On alloys and other crystals with few anions or none in our tests, it missed measured formation enthalpies by 0.05 eV per atom and volumes by 1.5% on average. Its competing phases and elements may have used any of our builds. Put on one zero, their energies agreed within 0.13 meV per atom in nine of ten, but about one magnetic run in fifty ended in another state."}, "notes": ["A learned potential took the relaxation's first steps, and DFT finished it. No distortion of lower symmetry was looked for, except any that an order of spins or orbitals brings, so the crystal may be unstable against one.", "The hull is built from a list of measured and predicted phases of these elements, in the same method. Most of those were relaxed by a learned potential and then loosely by DFT, which in a few left the potential's cell as it was.", "The states at the Fermi level are averaged over about 0.1 eV.", "A label such as Ca1 counts that element's sites, in the structure's order.", "The formation energy is relative to bcc Ba, fcc Ca and hcp Mg.", "Our list of phases has no other structure of this formula, so none was compared."], "caution": "Some of these results are doubtful; see the notes after them.", "values": {"formation_energy_eV_per_atom": 0.037, "energy_above_hull_meV_per_atom": 77, "cohesive_energy_eV_per_atom": 1.96, "band_gap_eV": 0.0, "states_at_fermi_level_per_eV_per_atom": 0.98, "unenhanced_sommerfeld_coefficient_mJ_per_K2_per_mol_of_atoms": 2.32, "density_g_per_cm3": 2.21, "volume_Å3_per_atom": 42.31, "magnetic_order": "ferromagnetic", "kind_of_order_is_decided_in_this_method": true, "net_moment_μB_per_formula_unit": 0.54, "dimensions_of_bonding": 3, "is_polar": false, "nearest_neighbours_Å": {"Ca–Mg": 3.6, "Ca–Ca": 3.81, "Ba–Ca": 3.88}, "neighbours": {"Ba": "10 Ca (8 at 3.88 and 2 at 4.30 Å) and 4 Mg at 4.30 Å", "Ca1": "8 Ca at 4.14 Å and 6 Ba at 4.30 Å", "Ca2": "3 Mg at 3.60 Å, 4 Ca (3 at 3.81 and 1 at 4.14 Å) and 3 Ba at 3.88 Å", "Mg": "8 Ca at 3.60 Å and 4 Ba at 4.30 Å [cuboctahedron]"}, "lowest_mixture_of_other_formulas": [{"formula": "Ca", "share_of_atoms": 0.5}, {"formula": "CaMg2", "space_group": "P6_3/mmc", "share_of_atoms": 0.3, "formation_energy_eV_per_atom": -0.131, "structure_is_from": "the Materials Project"}, {"formula": "Ba", "share_of_atoms": 0.2}], "energy_above_that_mixture_meV_per_atom": 77}, "structure": {"cell": {"a": 8.593}, "sites": [["Ba", "3c", 0, 0.5, 0.5], ["Ca", "1b", 0.5, 0.5, 0.5], ["Ca", "8g", 0.2217, 0.2217, 0.2217], ["Mg", "3d", 0.5, 0, 0]], "relaxed_in": "r²SCAN", "before_relaxation": {"source": "a calculated one from the Alexandria database", "space_group": "Pm-3m", "cell": {"a": 8.554}, "sites": [["Ba", "3c", 0, 0.5, 0.5], ["Ca", "1b", 0.5, 0.5, 0.5], ["Ca", "8g", 0.221, 0.221, 0.221], ["Mg", "3d", 0.5, 0, 0]]}}, "notes_on_the_results": {"notes": ["DFT often gives a metal weak moments that the real one lacks, so this one's may not be real."]}, "run_times": {"relaxation_and_ground_state": ["The learned potential PET-MAD, first guess at the structure, which DFT may not use (15 atoms): 13 s on 4 vCPUs (Intel Xeon).", "r²SCAN single point, 5 runs (15 atoms): from 13 s (54 k-points, light settings) to 38 s (54 k-points, spin-polarised, light settings) on 4 vCPUs (Intel Xeon), summing to 2.5 min.", "r²SCAN single point, 2 runs (30 atoms, spin-polarised, light settings): 21 s (3×3×3 k-mesh) and 30 s (32 k-points) on 16 vCPUs.", "r²SCAN relaxation, 3 runs (15 atoms): from 11 s (128 k-points, 2 steps) to 53 s (54 k-points, spin-polarised, 5 steps) on 16 vCPUs (Intel Xeon), summing to 1.9 min.", "r²SCAN single point with band energies (15 atoms, 128 k-points, bands at 36 k-points, spin-polarised): 36 s on 16 vCPUs (Intel Xeon).", "Together these used 63 vCPU-minutes."]}}